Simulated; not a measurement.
{"formula": "Ag2RhIn", "space_group": "P4/mmm", "property": "relaxed structure and formation energy", "method": {"name": "r²SCAN", "program": "dft", "known_error": "On alloys and other crystals with few anions or none in our tests, it missed measured formation enthalpies by 0.05 eV per atom and volumes by 1.5% on average. Its competing phases and elements may have used any of our builds. Put on one zero, their energies agreed within 0.13 meV per atom in nine of ten, but about one magnetic run in fifty ended in another state."}, "notes": ["A learned potential took the relaxation's first steps, and DFT finished it. No distortion of lower symmetry was looked for, except any that an order of spins or orbitals brings, so the crystal may be unstable against one.", "The hull is built from a list of measured and predicted phases of these elements, in the same method. Most of those were relaxed by a learned potential and then loosely by DFT, which in a few left the potential's cell as it was.", "In our tests the cohesive energies of 22 transition metals missed by 0.4 eV per atom on average, and a compound carries its elements' errors in proportion.", "The states at the Fermi level are averaged over about 0.1 eV.", "The formation energy is relative to fcc Ag, fcc Rh and tetragonal In.", "Our list of phases has no other structure of this formula, so none was compared."], "structure": {"cell": {"a": 3.929, "c": 4.38}, "sites": [["Ag", "2e", 0, 0.5, 0.5], ["Rh", "1a", 0, 0, 0], ["In", "1c", 0.5, 0.5, 0]], "relaxed_in": "r²SCAN", "before_relaxation": {"source": "a calculated one from the Alexandria database", "space_group": "P4/mmm", "cell": {"a": 3.978, "c": 4.403}, "sites": [["Ag", "2e", 0, 0.5, 0.5], ["Rh", "1a", 0, 0, 0], ["In", "1c", 0.5, 0.5, 0]]}}, "values": {"formation_energy_eV_per_atom": -0.149, "energy_above_hull_meV_per_atom": 108, "cohesive_energy_eV_per_atom": 3.54, "band_gap_eV": 0.0, "states_at_fermi_level_per_eV_per_atom": 0.22, "unenhanced_sommerfeld_coefficient_mJ_per_K2_per_mol_of_atoms": 0.53, "density_g_per_cm3": 10.65, "volume_Å3_per_atom": 16.9, "magnetic_order": "none", "dimensions_of_bonding": 3, "is_polar": false, "nearest_neighbours_Å": {"Ag–Ag": 2.78, "Rh–In": 2.78}, "neighbours": {"Ag": "4 Ag at 2.78 Å, 4 Rh at 2.94 Å and 4 In at 2.94 Å [cuboctahedron]", "Rh": "4 In at 2.78 Å and 8 Ag at 2.94 Å [cuboctahedron]", "In": "4 Rh at 2.78 Å and 8 Ag at 2.94 Å [cuboctahedron]"}, "shortest_distances_of_other_pairs_Å": {"Rh–Rh": 3.93, "In–In": 3.93}, "lowest_mixture_of_other_formulas": [{"formula": "RhIn", "space_group": "Pm-3m", "share_of_atoms": 0.5, "formation_energy_eV_per_atom": -0.515, "structure_is_from": "the Materials Project"}, {"formula": "Ag", "share_of_atoms": 0.5}], "energy_above_that_mixture_meV_per_atom": 108}, "notes_on_the_results": {"notes": ["No lower state came from starting with parallel spins.", "Its electrons could fill whole bands, but these overlap the next by at least 1.55 eV."]}, "run_times": {"relaxation_and_ground_state": ["The learned potential PET-MAD, first guess at the structure, which DFT may not use (4 atoms): 12 s on 4 vCPUs (AMD EPYC).", "r²SCAN single point, 4 runs (4 atoms): from 6 s (490 k-points, light settings) to 9 s (490 k-points, spin-polarised, light settings) on 4 vCPUs (Intel Xeon), summing to 31 s.", "r²SCAN relaxation (4 atoms, 588 k-points, 6 steps): 10 s on 4 vCPUs (Intel Xeon).", "r²SCAN relaxation (4 atoms, 3,136 k-points, 5 steps): 26 s on 16 vCPUs (Intel Xeon).", "r²SCAN single point with band energies (4 atoms, 588 k-points, bands at 273 k-points): 15 s on 4 vCPUs (Intel Xeon).", "Together these used 11 vCPU-minutes."]}}